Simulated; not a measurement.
{"formula": "AuHf4N2S", "space_group": "P-6m2", "property": "Mössbauer parameters", "of": {"nucleus": "197Au"}, "method": {"name": "r²SCAN", "program": "dft", "known_error": "Those of linear gold(I) were 11 to 38% too small, and those of square-planar gold(III) up to 1.9 mm/s off, most of all where the measured one is near zero."}, "notes": ["Spin–orbit coupling is left out, which can move the gradients at and beside Au and Hf. In our tests it moved some heavy elements' by next to nothing, and Bi's in Bi₂Se₃ by over half.", "The line was fitted to shifts from −1.47 to +2.45 mm/s, so one outside that range may be further off."], "values": {"sites": {"Au": {"isomer_shift_mm_per_s": null, "quadrupole_splitting_mm_per_s": -5.56, "Vzz_1e21_V_per_m2": -52.4, "asymmetry": 0, "Vzz_axis": "along c"}}}, "structure": {"cell": {"a": 3.288, "c": 12.872}, "sites": [["Au", "1a", 0, 0, 0], ["Hf", "2g", 0, 0, 0.3599], ["Hf", "2h", "1/3", "2/3", 0.1699], ["N", "2i", "2/3", "1/3", 0.2625], ["S", "1d", "1/3", "2/3", 0.5]], "relaxed_in": "r²SCAN", "starting_structure": "a calculated one from the Open Quantum Materials Database"}, "ground_state": {"method": "r²SCAN", "program": "dft", "energy_above_hull_meV_per_atom": 106, "magnetic_order": "none"}, "notes_on_the_results": {"notes": ["The parameters are for atoms at rest. Velocities are for the γ ray of 77.3 keV. The splitting has the sign of eQVzz, for the ground level's tabulated quadrupole moment Q of +547 mb (Stone, IAEA, INDC(NDS)-0833, 2021).", "At Au the isomer shift comes out as +5.59 mm/s.", "By Löwdin's projections in the DFT code, Au's d orbitals hold 9.51 electrons, and dxy + dx²−y² − (dxz + dyz)/2 − dz² is +0.10, with z along the axis of Vzz. These counts move charge from anions to cations, so they compare only between sites with like neighbours, and to about 0.03 electron. A positive imbalance makes Vzz more positive, but uneven p orbitals, which aren't counted, often outweigh it.", "The isomer shift is against a source in Pt, from the density at the nucleus by a straight line that is fitted to the measured shifts of 12 sites. It misses those by nearly a fifth of their range, so the shift isn't given as a value."]}, "run_times": {"this_property": ["r²SCAN single point with electric field gradients (8 atoms, 4,375 k-points): 3.4 min on 4 vCPUs (Intel Xeon).", "r²SCAN single point with electric field gradients on a coarser k-mesh as a check (8 atoms, 1,805 k-points): 28 s on 4 vCPUs (Intel Xeon).", "r²SCAN single point (8 atoms, 900 k-points): 37 s on 4 vCPUs (AMD EPYC).", "Together these used 18 vCPU-minutes."]}}